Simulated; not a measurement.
{"material": "amorphous SiO₂/largely crystalline HfO₂ with an oxide layer of 75% Al and 25% Lu", "family": "dipole layers between amorphous silica and largely crystalline hafnia", "design": {"dopant": "Al", "codopant": "Lu", "share": 25}, "added_cations_1e14_per_cm2": {"Al": 5.44, "Lu": 1.81}, "method": "Learned potentials made this structure. NEP89 quenched the two films, and PET-MAD relaxed them, and then, with every mass set to 25 u, melted the middle of the stack at 5000 K, held it at 3200 K for 4.5 ps, cooled it to 1400 K in 9 ps and then to 100 K, and relaxed it. r²SCAN at 500 eV (PAW, Γ point, dipole correction) then relaxed it for up to 12 steps, towards 0.12 eV/Å. Atoms tagged 0 stayed where the potentials put them, and those tagged 2 moved as one body. The undoped stacks' and crystalline oxides' values were calculated beforehand in the DFT code, with the same PAW files. A threshold shift is the vacuum step of a blank, which is the same stack with a layer of HfO₂, less this stack's.", "check_against_measurements": "This method missed its check: for six elements, differences between mean shifts were 0.32 V off, where 0.25 was allowed and predicting no change gives 0.44. That supports a large change's direction, and not its size. The other quantities are unchecked. Measured with Al alone, in other stacks: +40 mV for each 10¹⁴/cm² (Suarez-Segovia et al., IEEE Electron Device Letters), and +0.12 V for 0.56 nm of its oxide (Zheng et al., IEEE Transactions on Electron Devices, 2022). No measured shift was compared for Lu.", "limits": "There is no silicon channel, gate metal or fixed charge, and the layer was put at the interface by hand. The potentials have no explicit long-range electrostatics. PET-MAD's energies favour large dipoles more than r²SCAN's do, so it probably exaggerates differences between layers. The slab's free faces can set its gap. The melt's height is fixed by an assumed volume for each oxide, which the added thickness mostly repeats.", "note": "This is one small glass. Its step scatters from glass to glass by 0.6 to 1.2 V, depending on the layer, so only the mean of many is a prediction. A state's shares are as the DFT code divides it among the atoms, and another division would give other shares.", "zero_of_the_shifts": "The blank only adds HfO₂ to HfO₂, which should shift nothing, yet its vacuum step lies 0.26 ± 0.05 V from that of the stack with no layer, for an unknown cause. So the zero of these shifts is unsure by about that much, and those from the blank were mostly more negative than the measured ones. This layer's mean shift is negative from the blank and positive from the stack with no layer, so the calculation doesn't show which way it moves a threshold.", "threshold_shift_of_all_cells_V": {"mean": -0.041, "standard_error": 0.077, "cells": 127, "mean_from_the_stack_with_no_layer": 0.223}, "r2SCAN": {"vacuum_step_hafnia_less_silica_eV": -1.375, "slab_gap_eV": 4.491, "highest_filled_state_shares": {"Si": 0.0, "O": 0.96, "Hf": 0.04, "Al": 0.0, "Lu": 0.0}, "lowest_empty_state_shares": {"Si": 0.0, "O": 0.42, "Hf": 0.58, "Al": 0.0, "Lu": 0.0}, "threshold_shift_V": 0.135, "largest_force_left_eV_per_angstrom": 0.102, "dopants": {"Al": {"effective_coordination_number": 3.95, "oxygen_bond_angstrom": 1.759, "share_of_its_oxygens_on_Si": 0.5, "share_of_its_oxygens_on_Hf": 0.55}, "Lu": {"effective_coordination_number": 6.28, "oxygen_bond_angstrom": 2.249, "share_of_its_oxygens_on_Si": 0.25, "share_of_its_oxygens_on_Hf": 0.67}}, "Si_O_Si_bridges": 41, "oxygens_on_one_Si": 14, "O_O_bonds": 0}, "structure_from_the_learned_potentials": {"cell_angstrom": [10.5, 10.5, 29.0], "elements": "Si Si O O O O Si Si O Si Si Si O O Si O O O O O Si Si Si O Si Si O O Si Si O Si O O O O O Si Si O O O O O O O O O O O Si O Si O O O Si O O O Si O O O O O O O O Si Si O O O O O Hf Hf Hf O O O Hf O O O O O Hf O Hf O Hf O O O O Hf O O Hf O Hf Hf Hf O O Hf Hf O Hf O O O O O Hf O O O O O Hf Hf Hf O Hf O Hf O O O O O O Hf O O O O O Hf O Hf Al Al Al O Lu Al O O O O O O O Al O O O Al Lu O", "tags": "11101110100010000010101010011111000100001110011001001010010111100110010111211111121212222121212112221222111211222212111221212112221111222222112111111111111111111111", "positions_angstrom": [[2.769, 8.632, 13.063], [8.005, 1.121, 9.428], [1.877, 5.73, 9.844], [2.651, 1.291, 7.469], [0.507, 0.006, 15.156], [9.041, 0.888, 10.672], [6.529, 5.941, 17.055], [8.625, 1.405, 6.359], [5.692, 6.687, 12.097], [2.862, 2.906, 7.399], [1.826, 6.92, 8.752], [10.411, 3.842, 6.31], [5.141, 6.11, 16.325], [6.499, 3.457, 7.633], [7.624, 4.631, 7.677], [4.256, 3.054, 6.478], [7.015, 5.874, 6.853], [8.949, 10.359, 5.937], [6.214, 9.31, 12.502], [7.37, 8.236, 5.811], [9.36, 1.954, 11.873], [3.783, 0.12, 7.506], [2.767, 4.413, 10.167], [3.461, 9.398, 6.475], [6.842, 7.886, 12.04], [7.291, 8.768, 9.017], [8.755, 1.414, 8.002], [6.759, 2.622, 15.089], [8.3, 2.506, 14.63], [7.674, 3.84, 10.457], [8.896, 1.747, 15.994], [3.398, 3.528, 13.874], [2.096, 7.242, 5.606], [6.136, 8.044, 8.127], [7.091, 1.838, 5.873], [2.168, 4.535, 14.001], [9.135, 4.276, 7.222], [0.604, 6.722, 6.093], [6.324, 7.329, 6.664], [3.176, 3.6, 8.858], [2.34, 10.13, 13.441], [2.202, 0.541, 10.762], [7.132, 2.41, 9.883], [7.843, 4.937, 9.24], [9.776, 2.42, 5.727], [7.392, 8.041, 10.49], [1.648, 8.439, 9.449], [1.421, 3.504, 6.892], [3.222, 7.095, 7.929], [8.48, 1.695, 13.228], [3.409, 7.758, 6.451], [8.639, 8.682, 8.058], [5.275, 5.128, 11.963], [4.869, 7.239, 5.942], [4.102, 8.336, 13.984], [10.0, 7.893, 5.828], [8.78, 8.806, 6.41], [3.149, 8.686, 11.471], [7.026, 10.352, 9.265], [6.62, 4.353, 11.544], [1.898, 1.836, 11.732], [4.675, 4.336, 13.268], [1.967, 3.291, 11.008], [5.224, 0.85, 7.282], [3.758, 9.966, 8.967], [0.396, 1.741, 12.305], [4.108, 4.96, 10.861], [0.204, 5.249, 5.473], [0.657, 6.54, 7.711], [2.674, 9.551, 10.15], [5.748, 2.313, 6.761], [9.052, 3.443, 11.247], [0.799, 7.844, 17.829], [6.413, 2.541, 19.738], [7.928, 2.535, 23.522], [5.342, 9.456, 17.665], [10.109, 4.233, 19.244], [5.12, 4.16, 19.42], [5.14, 8.022, 19.419], [2.512, 9.421, 16.302], [9.043, 2.464, 19.341], [2.678, 6.04, 23.516], [7.396, 9.227, 17.495], [10.37, 2.538, 23.465], [0.298, 0.407, 17.902], [7.93, 6.034, 23.517], [2.671, 9.539, 23.519], [10.323, 7.791, 21.508], [9.074, 7.787, 23.094], [2.414, 6.631, 15.998], [6.487, 9.535, 21.994], [3.712, 9.641, 19.777], [9.075, 0.784, 23.097], [1.002, 4.387, 17.757], [7.601, 4.282, 21.705], [6.758, 7.303, 17.993], [8.827, 9.032, 19.053], [3.822, 0.786, 23.095], [5.074, 0.785, 21.51], [7.603, 0.783, 21.709], [2.538, 0.651, 15.126], [5.074, 7.784, 21.508], [3.822, 7.788, 23.092], [3.824, 4.287, 23.096], [9.608, 0.437, 19.455], [6.328, 9.603, 19.902], [3.124, 0.834, 17.954], [1.238, 6.04, 21.989], [10.099, 7.553, 19.484], [9.046, 5.931, 19.406], [6.488, 6.034, 21.994], [7.602, 7.786, 21.707], [5.074, 4.286, 21.512], [10.325, 0.786, 21.509], [0.816, 9.516, 19.913], [10.37, 6.039, 23.462], [2.135, 6.061, 17.919], [5.661, 1.794, 17.395], [3.876, 2.497, 19.607], [2.352, 7.79, 21.7], [2.353, 0.79, 21.703], [3.437, 7.63, 18.307], [6.487, 2.532, 21.995], [7.606, 2.605, 17.849], [1.235, 9.54, 21.989], [7.93, 0.581, 18.123], [4.924, 0.755, 19.184], [10.366, 9.54, 23.464], [1.238, 2.538, 21.991], [2.676, 2.539, 23.52], [1.509, 2.102, 16.292], [7.744, 6.07, 15.902], [1.109, 2.68, 19.767], [9.009, 4.092, 17.36], [5.112, 9.535, 23.462], [9.075, 4.284, 23.092], [5.118, 2.535, 23.468], [5.12, 6.039, 23.468], [7.923, 9.536, 23.527], [2.352, 4.288, 21.705], [5.65, 6.061, 19.918], [2.344, 2.756, 18.22], [10.324, 4.284, 21.506], [2.234, 9.551, 18.415], [5.48, 9.492, 14.036], [7.812, 7.648, 14.921], [0.01, 1.172, 16.324], [9.047, 3.909, 14.53], [0.503, 8.422, 15.71], [9.248, 5.01, 15.838], [1.633, 7.57, 13.618], [10.447, 6.188, 15.299], [4.757, 0.357, 14.92], [2.887, 2.138, 13.055], [7.936, 7.488, 13.2], [1.152, 6.061, 19.812], [3.491, 4.571, 18.256], [1.565, 6.028, 14.562], [6.506, 4.498, 17.855], [8.826, 8.596, 16.069], [6.392, 8.658, 15.349], [5.322, 1.88, 15.671], [4.268, 7.988, 16.17], [3.838, 2.748, 15.255]]}, "structure_after_r2SCAN": {"cell_angstrom": [10.5, 10.5, 29.0], "elements": "Si Si O O O O Si Si O Si Si Si O O Si O O O O O Si Si Si O Si Si O O Si Si O Si O O O O O Si Si O O O O O O O O O O O Si O Si O O O Si O O O Si O O O O O O O O Si Si O O O O O Hf Hf Hf O O O Hf O O O O O Hf O Hf O Hf O O O O Hf O O Hf O Hf Hf Hf O O Hf Hf O Hf O O O O O Hf O O O O O Hf Hf Hf O Hf O Hf O O O O O O Hf O O O O O Hf O Hf Al Al Al O Lu Al O O O O O O O Al O O O Al Lu O", "tags": "11101110100010000010101010011111000100001110011001001010010111100110010111211111121212222121212112221222111211222212111221212112221111222222112111111111111111111111", "positions_angstrom": [[2.808, 8.656, 12.896], [8.016, 1.109, 9.415], [1.9, 5.748, 9.857], [2.651, 1.291, 7.469], [0.514, 0.035, 14.887], [9.124, 0.863, 10.58], [6.565, 5.971, 16.793], [8.625, 1.405, 6.359], [5.754, 6.685, 12.063], [2.862, 2.906, 7.399], [1.826, 6.92, 8.752], [10.411, 3.842, 6.31], [5.188, 6.129, 16.042], [6.499, 3.457, 7.633], [7.624, 4.631, 7.677], [4.256, 3.054, 6.478], [7.015, 5.874, 6.853], [8.949, 10.359, 5.937], [6.276, 9.326, 12.322], [7.37, 8.236, 5.811], [9.418, 1.942, 11.764], [3.783, 0.12, 7.506], [2.807, 4.438, 10.157], [3.461, 9.398, 6.475], [6.902, 7.878, 11.946], [7.291, 8.768, 9.017], [8.755, 1.414, 8.002], [6.742, 2.716, 14.823], [8.278, 2.553, 14.389], [7.711, 3.828, 10.439], [8.866, 1.778, 15.74], [3.397, 3.558, 13.77], [2.096, 7.242, 5.606], [6.136, 8.044, 8.127], [7.091, 1.838, 5.873], [2.138, 4.526, 13.806], [9.135, 4.276, 7.222], [0.604, 6.722, 6.093], [6.324, 7.329, 6.664], [3.176, 3.6, 8.858], [2.383, 10.152, 13.255], [2.175, 0.556, 10.68], [7.15, 2.393, 9.892], [7.843, 4.937, 9.24], [9.776, 2.42, 5.727], [7.464, 7.979, 10.418], [1.603, 8.459, 9.39], [1.421, 3.504, 6.892], [3.222, 7.095, 7.929], [8.456, 1.661, 13.045], [3.409, 7.758, 6.451], [8.639, 8.682, 8.058], [5.33, 5.132, 11.91], [4.869, 7.239, 5.942], [4.154, 8.382, 13.785], [10.0, 7.893, 5.828], [8.78, 8.806, 6.41], [3.204, 8.677, 11.324], [7.026, 10.352, 9.265], [6.679, 4.333, 11.551], [1.926, 1.841, 11.671], [4.681, 4.363, 13.196], [2.011, 3.321, 11.002], [5.224, 0.85, 7.282], [3.758, 9.966, 8.967], [0.432, 1.755, 12.261], [4.182, 4.986, 10.782], [0.204, 5.249, 5.473], [0.657, 6.54, 7.711], [2.637, 9.564, 10.08], [5.748, 2.313, 6.761], [9.131, 3.434, 11.144], [0.827, 7.876, 17.525], [6.437, 2.574, 19.452], [7.955, 2.567, 23.195], [5.333, 9.486, 17.381], [10.152, 4.272, 18.923], [5.139, 4.181, 19.104], [5.152, 8.041, 19.113], [2.526, 9.399, 16.016], [9.079, 2.513, 19.061], [2.705, 6.072, 23.189], [7.405, 9.288, 17.264], [10.396, 2.57, 23.138], [0.31, 0.438, 17.593], [7.957, 6.066, 23.19], [2.698, 9.571, 23.193], [10.35, 7.823, 21.181], [9.101, 7.819, 22.768], [2.451, 6.638, 15.718], [6.514, 9.567, 21.668], [3.718, 9.688, 19.47], [9.102, 0.816, 22.77], [1.035, 4.43, 17.422], [7.627, 4.314, 21.378], [6.773, 7.341, 17.72], [8.848, 9.071, 18.802], [3.848, 0.818, 22.768], [5.1, 0.817, 21.183], [7.63, 0.815, 21.382], [2.559, 0.682, 14.941], [5.101, 7.816, 21.181], [3.848, 7.82, 22.765], [3.851, 4.319, 22.77], [9.642, 0.478, 19.153], [6.362, 9.626, 19.571], [3.152, 0.86, 17.565], [1.265, 6.072, 21.662], [10.121, 7.59, 19.162], [9.082, 5.968, 19.052], [6.515, 6.066, 21.667], [7.628, 7.818, 21.38], [5.1, 4.317, 21.185], [10.352, 0.818, 21.182], [0.847, 9.549, 19.599], [10.397, 6.071, 23.135], [2.16, 6.089, 17.625], [5.728, 1.811, 17.129], [3.897, 2.508, 19.257], [2.378, 7.822, 21.374], [2.38, 0.821, 21.376], [3.451, 7.655, 18.033], [6.514, 2.564, 21.668], [7.65, 2.644, 17.582], [1.262, 9.572, 21.663], [7.968, 0.624, 17.861], [4.946, 0.772, 18.865], [10.392, 9.572, 23.137], [1.265, 2.57, 21.665], [2.703, 2.571, 23.194], [1.468, 2.15, 15.993], [7.79, 6.11, 15.667], [1.154, 2.719, 19.429], [9.052, 4.11, 17.054], [5.139, 9.567, 23.136], [9.102, 4.315, 22.765], [5.145, 2.567, 23.142], [5.147, 6.071, 23.141], [7.95, 9.567, 23.201], [2.379, 4.32, 21.378], [5.659, 6.084, 19.597], [2.38, 2.806, 17.873], [10.351, 4.316, 21.18], [2.257, 9.584, 18.11], [5.517, 9.558, 13.827], [7.86, 7.704, 14.751], [-0.012, 1.206, 16.025], [9.05, 3.935, 14.242], [0.527, 8.457, 15.412], [9.267, 5.037, 15.544], [1.662, 7.593, 13.392], [10.448, 6.233, 15.025], [4.788, 0.434, 14.662], [2.935, 2.127, 12.985], [8.04, 7.524, 13.054], [1.171, 6.086, 19.504], [3.519, 4.615, 17.958], [1.565, 6.046, 14.311], [6.546, 4.524, 17.574], [8.866, 8.647, 15.881], [6.436, 8.723, 15.135], [5.344, 1.936, 15.435], [4.307, 8.001, 15.921], [3.837, 2.82, 15.173]]}, "run_times": ["melt and quench of 2 cells with the learned potential PET-MAD, 64 runs (164 atoms): 2,126 to 6,002 s each on 4 vCPUs (AMD EPYC, Intel Xeon).", "r²SCAN relaxation, 128 runs (164 atoms): 113 to 1,000 s each on 16 vCPUs (AMD EPYC, Intel Xeon).", "HSE06 single point, 4 runs (164 atoms): 379 to 558 s each on 16 vCPUs (AMD EPYC)."]}